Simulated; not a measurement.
{"subject": "Diffusion of one Ru adatom on W(110) under 1.5% of biaxial compression", "series": ["Adatoms on W(110) under 1.5% of biaxial compression, in which the adatom changes", "Ru adatoms on W(110), under strain, in which the biaxial strain changes"], "substrate": "The cell has W₆₄ and one adatom, in 10.79 × 10.79 Å at 109°, and is 22.2 Å high. It was cut from the bcc crystal (a = 3.162 Å in r²SCAN+rVV10), with close-packed rows along x, and its lowest 32 atoms are held. The clean slab was relaxed in each semilocal method, also from one random shake, which found nothing lower by over 0.02 eV. No other reconstruction was tried, whatever the real face does.", "method": {"r²SCAN+rVV10": "Plane-wave PAW in the DFT code, with a cutoff of 450 eV (the middle of a smooth one), 3 × 3 k-points centred on Γ, Gaussian smearing of 0.15 eV extrapolated to zero, and a dipole correction. Sites and saddles were run without spin, unless a test of each found a lower magnetic state. Each site and saddle is converged to 0.03 eV/Å on DFT's own forces, and each saddle's DFT curvature along its path is negative or nearly zero, unless a doubt says otherwise. Forces had an SCF tolerance of 1e-6 eV an atom, which is looser than the default. Each energy had the default, and the program's search for lower electronic states.", "PBEsol": "Converged in the same way at its own lattice constant (-0.2%), with a cutoff of 420 eV. Its points began at r²SCAN+rVV10's, and it had no search of its own for other sites or paths.", "RPBE": "Converged in the same way at its own lattice constant (+1.1%), with a cutoff of 420 eV. Its points began at r²SCAN+rVV10's, and it had no search of its own for other sites or paths.", "search": "The learned potential PET-MAD-S v1.6.0 and then PET-OMat-S v1.0.0, corrected to this case's 9 r²SCAN+rVV10 points, proposed the structures. From 6 unlike places it found 1 site and traced 2 paths between sites, and 2 exchanges with one surface atom, of which DFT followed the lowest if it came within about 0.6 eV of the hops. Every energy here is DFT's, but which sites a saddle joins, and the stability of each point in other directions, rest on that corrected potential. An exchange that DFT didn't follow can still end far below the adatom's lowest site.", "left_out": "The energies have no zero-point or thermal part, and no spin–orbit coupling. The cell is neutral, and the surface has no defects but those named."}, "known_errors": ["No measurement on a strained, capped, alloyed or partly covered metal was compared. Against 87 measured barriers on flat faces, mostly of metals, r²SCAN+rVV10's median error is 26% (0.08 eV), more often too high than too low, which misses our mark of 20%. Between cases that share an adatom or a substrate and differ by over 0.1 eV, it has the right order in 169 of 186 pairs, with a mean error of 47% of the mean difference. The measurements have errors too, and those of different laboratories sometimes differ severalfold. On the 67 that all three have, the median errors are 25% in r²SCAN+rVV10, 26% in PBEsol and 19% in RPBE.", "Against 26 measured adsorption energies of metal atoms, nearly all on metals, r²SCAN+rVV10's median error is 26% (0.53 eV; always guessing the measured median gives 15%), and it binds too strongly in 21. That misses our mark of 10%.", "A harder search from other starts, begun on another potential, was made for 24 random cases of this sort. It changed none of 31 barriers by over 0.03 eV, and 2 more had a value in only one of the searches. Rearranged structures are only met by chance, and it met one over 0.1 eV below the usual search's lowest in 1 of those cases. In one its lowest site was 1.6 eV (20%) higher.", "In 15 random cases on flat metals, two more layers with a finer k-mesh and more vacuum changed barriers by a mean of 0.01 eV (2% of their mean size) and at most 0.03 eV, and adsorption energies by a mean of 0.04 eV (1% or less of their mean size) and at most 0.14 eV. In 1 case the larger cell gave no barrier. In one more the two cells' lowest sites were unlike structures, 2.8 eV apart.", "In 11 random cases on flat metals, a wider cell changed barriers by a mean of 0.01 eV (3% of their mean size) and at most 0.07 eV, and adsorption energies by a mean of 0.04 eV (1% of their mean size) and at most 0.11 eV. In one more the two cells' lowest sites were unlike structures, 1.1 eV apart."], "meanings": "An adsorption energy is from the clean slab and the free atom, and is negative where the atom binds. A barrier for hopping is the highest saddle on the lowest route that was found from the adatom's lowest site to a copy of it, less that site's energy. A structure counts as rearranged, and not as a site, if an atom of the slab has left its place, or if the adatom lies over 2 Å below where it would touch the slab from above (by covalent radii).", "energies_eV": {"barrier for hopping, in the easiest direction": {"r²SCAN+rVV10": 0.893, "PBEsol": 0.89, "RPBE": 0.827}, "adsorption energy": {"r²SCAN+rVV10": -6.665, "PBEsol": -7.578, "RPBE": -6.182}}, "agreement_between_methods": ["The barrier for hopping spans 0.066 eV among these 3 methods, or 8% of their mean size.", "The adsorption energy spans 1.396 eV among these 3 methods, or 21% of their mean size.", "They agree on the sign of each energy that more than one of them gives."], "rates_per_second": {"about": "At 25, 100, 250 and 400 °C, for crossing one copy of that saddle from the site that its barrier counts from, by transition-state theory with no tunnelling or recrossing. Every method takes r²SCAN+rVV10's prefactors, which treat the adatom alone, on a held slab, as a quantum harmonic oscillator. The prefactors haven't been checked against measurements, and an error of 0.1 eV in a barrier changes a rate 49-fold at 25 °C and 5.6-fold at 400 °C.", "hopping, in the easiest direction": {"prefactor": "1.9e12, 1.9e12, 1.9e12, 1.9e12 (from vibrations of 1.9, 4.0 and 7.3 THz at the site, and 3.9 and 7.3 THz across the saddle)", "r²SCAN+rVV10": "1.6e-3, 1.7e0, 4.8e3, 4.0e5", "PBEsol": "1.8e-3, 1.9e0, 5.2e3, 4.2e5", "RPBE": "2.0e-2, 1.3e1, 2.1e4, 1.2e6", "fastest_over_slowest": "13, 7.8, 4.3, 3.1"}}, "routes_in_r²SCAN+rVV10": {"barrier for hopping, in the easiest direction": "Routes of this height span the whole plane. On the corrected potential one of them has 1 move, of 2.7 Å, and advances by (-2.7, 0.0) Å."}, "sites_and_saddles_in_r²SCAN+rVV10": {"lowest site": {"place": "a long bridge (the lattice's own site)", "nearest_neighbours_A": "2 W at 2.40, 2 W at 2.79", "height_over_the_clean_slab's_outermost_atom_A": 1.82, "most_displaced_atom_of_the_slab": "W, by 0.08 Å", "adatom's_Bader_charge_e": -0.62, "adatom's_Hirshfeld_moment_muB": 0.0, "change_in_the_work_function_eV": -0.41, "atoms_around_the_adatom_A": "Ru 0.00 0.00 0.00; W -0.92 -1.30 -1.79; W 0.92 1.30 -1.79; W 1.78 -1.26 -1.75; W -1.78 1.26 -1.75; W 0.00 0.00 -4.01"}, "saddle of the hop": {"energy_over_the_lowest_site_eV": 0.893, "place": "a short bridge", "nearest_neighbours_A": "2 W at 2.35", "height_over_the_clean_slab's_outermost_atom_A": 1.87, "most_displaced_atom_of_the_slab": "W, by 0.08 Å", "adatom's_Bader_charge_e": -0.53, "adatom's_Hirshfeld_moment_muB": 0.0, "change_in_the_work_function_eV": -0.37, "adatom's_rough_share_of_the_motion_along_the_path": 0.94, "atoms_around_the_adatom_A": "Ru 0.00 0.00 0.00; W 0.46 -1.35 -1.87; W -0.46 1.35 -1.87; W 2.23 1.26 -1.81; W -2.23 -1.26 -1.81; W 3.15 -1.29 -1.84; W -3.15 1.29 -1.84"}}, "clean_surface": {"work_function_eV": {"r²SCAN+rVV10": 5.06, "PBEsol": 4.96, "RPBE": 4.74}, "top_layer's_d_band_centre_from_the_Fermi_level_eV": {"r²SCAN+rVV10": {"W": -0.02}}}, "free_atom": {"moment_muB": {"r²SCAN+rVV10": 4.0, "PBEsol": 4.0, "RPBE": 4.0}}, "run_times": ["r²SCAN+rVV10 relaxation of a bulk metal in the DFT code (1 atoms): 9 s on 8 vCPUs (AMD EPYC).", "r²SCAN+rVV10 relaxation of a clean slab (64 atoms): 350 s on 16 vCPUs (AMD EPYC).", "search for sites and paths on the learned potential PET-MAD-S v1.6.0 (65 atoms): 222 s on 8 vCPUs (AMD EPYC).", "r²SCAN+rVV10 single points that steer the search in the DFT code, 3 runs (65 atoms): 70 to 176 s each on 16 vCPUs (AMD EPYC, Intel Xeon).", "search for sites and paths on the learned potential PET-OMat-S v1.0.0, corrected to the DFT points so far, 3 runs (65 atoms): 65 to 292 s each on 8 vCPUs (AMD EPYC).", "r²SCAN+rVV10 points that settle a minimum, and its search for lower states, in the DFT code (65 atoms): 1,056 s on 16 vCPUs (Intel Xeon).", "r²SCAN+rVV10 points that settle a saddle, and its search for lower states, in the DFT code (65 atoms): 1,431 s on 16 vCPUs (AMD EPYC 9755).", "r²SCAN+rVV10 single point of a clean slab, with the search for lower states, in the DFT code (64 atoms): 361 s on 16 vCPUs (AMD EPYC).", "r²SCAN+rVV10 states of a free atom in the DFT code (1 atoms): 40 s on 8 vCPUs (AMD EPYC).", "r²SCAN+rVV10 single points for the adatom's vibrations in the DFT code, 2 runs (65 atoms): 417 to 700 s each on 16 vCPUs (AMD EPYC, Intel Xeon).", "PBEsol relaxation of a bulk metal in the DFT code (1 atoms): 8 s on 8 vCPUs (AMD EPYC).", "PBEsol relaxation of a clean slab, 2 runs (64 atoms): 19 to 473 s each on 16 vCPUs (AMD EPYC, AMD EPYC 9755).", "PBEsol single point of a clean slab, with the search for lower states, in the DFT code (64 atoms): 272 s on 16 vCPUs (Intel Xeon 6975P-C).", "PBEsol states of a free atom in the DFT code (1 atoms): 14 s on 8 vCPUs (AMD EPYC).", "PBEsol points that settle a minimum, and its search for lower states, in the DFT code (65 atoms): 370 s on 16 vCPUs (Intel Xeon).", "PBEsol points that settle a saddle, and its search for lower states, in the DFT code (65 atoms): 376 s on 16 vCPUs (Intel Xeon 6975P-C).", "RPBE relaxation of a bulk metal in the DFT code (1 atoms): 7 s on 8 vCPUs (AMD EPYC).", "RPBE relaxation of a clean slab, 2 runs (64 atoms): 35 to 199 s each on 16 vCPUs (AMD EPYC, Intel Xeon 6975P-C).", "RPBE single point of a clean slab, with the search for lower states, in the DFT code (64 atoms): 560 s on 16 vCPUs (Intel Xeon).", "RPBE states of a free atom in the DFT code (1 atoms): 16 s on 8 vCPUs (AMD EPYC).", "RPBE points that settle a minimum, and its search for lower states, in the DFT code (65 atoms): 647 s on 16 vCPUs (Intel Xeon).", "RPBE points that settle a saddle, and its search for lower states, in the DFT code (65 atoms): 300 s on 16 vCPUs (AMD EPYC)."]}